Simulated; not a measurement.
{"formula": "ZnMo2O4", "space_group": "Fd-3m", "property": "surface energy and band edges", "of": {"face": "(1 1 1)", "terminations": ["Zn, with 4 O at 0.68 Å beneath it as cut", "Mo, with Zn at 0.63 Å beneath it as cut"]}, "method": {"name": "r²SCAN+U (U = 2.7 eV on Mo) on a slab, with HSE06 for the band edges that are marked so", "program": "dft"}, "notes": ["The cut breaks 9.0 Mo–O (2.14 to 2.15 Å) and 6.0 Zn–O (1.99 Å) bonds per nm², for the two new faces together.", "The slab's two sides differ, so its energy and stress are their means, and any pair of numbers is in the order of the terminations.", "With a U, the d or f electrons at a face may have several states, and no other was sought.", "The slab is bare and stoichiometric. A learned potential (PET-OMat) chose its cut and starting positions, from which r²SCAN+U relaxed it, with its middle held.", "The remaining notes are on the crystal's structure and ground state.", "The gap in r²SCAN+U may be too narrow, but a U on Mo or W can also open a gap in a crystal that is really a metal.", "r²SCAN+U can choose the wrong magnetic order, or give one to a crystal that really has none."], "caution": "Some of these results are doubtful; see the notes after them.", "structure": {"origin_choice": 2, "cell": {"a": 8.763}, "sites": [["Zn", "8a", 0.125, 0.125, 0.125], ["Mo", "16d", 0.5, 0.5, 0.5], ["O", "32e", 0.2558, 0.2558, 0.2558]], "relaxed_in": "r²SCAN+U (U = 2.7 eV on Mo)", "starting_structure": "a calculated one from the Materials Project", "slab": {"atoms": 112, "thickness_A": 20.2, "surface_cell": {"a": 6.17, "b": 10.78, "gamma": 90.0}}}, "values": {"mean_surface_energy_J_per_m2": null, "ionisation_energy_eV": null, "electron_affinity_eV": null}, "ground_state": {"method": "r²SCAN+U", "program": "dft", "energy_above_hull_meV_per_atom": 0, "magnetic_order": "antiferromagnetic"}, "notes_on_the_results": {"notes": ["Those differ slightly, which adds to the error of any difference between the runs, and can by itself fail a check.", "The slab, or the cell that it's set against, may not have kept the crystal's state of spins and orbitals, since the slab has under a quarter of that cell's gap. So its figures are unreliable, and none is given as a value.", "The remaining notes are on the crystal's structure and ground state.", "The crystal's relaxation began in space group R-3m with 14 atoms in the primitive cell, and ended within 0.03 Å of the higher symmetry of space group Fd-3m.", "In its magnetic order, a distortion strains the crystal by up to 0.9% and shifts atoms by up to 0.04 Å, which is averaged out in the structure that is given.", "A U works against bonds between atoms of Mo or W, and favours moments in their place. In this crystal, atoms of Mo or W have moments, and their polyhedra share edges or faces. Not all such neighbours really bond. But if these do, their moments, their couplings and the gap may be false, and a form with shorter bonds may be more stable. An oxide may also seem much more stable than it is: of 36 with such moments, the U lowered the energy above the hull in 28, and by over 100 meV per atom in 11."], "on_the_method": {"known_error": "None applies, since it gives no value."}}, "run_times": {"this_property": ["The learned potential PET-OMat, first guess at the structure, which DFT may not use (28 atoms): 8 s on 4 vCPUs (Intel Xeon).", "The learned potential PET-OMat, screening and relaxations of candidate slabs, 4 runs: from 76 s (at most 96 atoms, 1 face) to 4.4 min (at most 96 atoms, 5 faces) on 16 vCPUs (Intel Xeon), summing to 12 min.", "r²SCAN+U single point, 29 runs (spin-polarised): from 18 s (28 atoms, 48 k-points) to 9.5 min (84 atoms, 63 k-points, cell with vacuum) on 16 vCPUs (AMD EPYC), summing to 79 min.", "r²SCAN+U single point, 3 runs (54 k-points, spin-polarised, cell with vacuum): from 7.5 min (84 atoms) to 19 min (112 atoms) on 32 vCPUs, summing to 43 min.", "r²SCAN+U relaxation in a fixed cell, 12 runs (spin-polarised, cell with vacuum): from 1.7 min (56 atoms, 6 k-points, 12 steps) to 15 min (84 atoms, 6 k-points, 16 steps) on 16 vCPUs (AMD EPYC), summing to 63 min.", "r²SCAN+U relaxation in a fixed cell (112 atoms, 24 k-points, spin-polarised, cell with vacuum, 7 steps): 12 min on 32 vCPUs (AMD EPYC).", "HSE06 single point with band energies (28 atoms, 24 k-points, bands at 3 k-points, spin-polarised): 2.3 min on 16 vCPUs (AMD EPYC).", "PBEsol+U single point (28 atoms, 8 k-points, spin-polarised): 12 s on 4 vCPUs (AMD EPYC).", "HSE06 single point, 5 runs (spin-polarised): from 5.5 min (28 atoms, 24 k-points) to 65 min (56 atoms, 6 k-points, cell with vacuum) on 16 vCPUs (AMD EPYC), summing to 4.3 h.", "HSE06 single point (84 atoms, 6 k-points, spin-polarised, cell with vacuum): 1.8 h on 32 vCPUs (AMD EPYC).", "r²SCAN+U single point with band energies (28 atoms, 24 k-points, bands at 1 k-point, spin-polarised): 24 s on 4 vCPUs (AMD EPYC).", "r²SCAN+U single point with band energies, 5 runs (spin-polarised, cell with vacuum): from 5.0 min (84 atoms, 20 k-points, bands at 20 k-points) to 10 min (112 atoms, 15 k-points, bands at 17 k-points) on 16 vCPUs (AMD EPYC), summing to 34 min.", "HSE06 single point (84 atoms, 8 k-points, spin-polarised, cell with vacuum): 27 min on 16 vCPUs (AMD EPYC).", "Together these used 214 vCPU-hours.", "These runs were for 6 cuts of its faces together."]}}